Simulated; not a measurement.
{"formula": "MgSiF6·6H2O", "space_group": "P2_1/c", "property": "band gap", "method": {"name": "HSE06, without phonons or spin–orbit coupling, but for the values that name the coupling", "program": "dft", "known_error": "In our tests on crystals of molecules or rare-gas atoms, HSE06's gap was 2 to 4.6 eV narrower than our G₀W₀'s and 3.8 narrower than one measured band gap, though 0.3 above one edge of absorption."}, "caution": "The crystal's structure or ground state is in some doubt; see the notes after the results.", "structure": {"cell": {"a": 6.339, "b": 9.304, "c": 8.357, "beta": 98.83}, "sites": [["Mg", "2a", 0, 0, 0], ["H", "4e", 0.0476, 0.07, 0.3216], ["H", "4e", 0.1933, 0.5351, 0.2351], ["H", "4e", 0.251, 0.7376, 0.5282], ["H", "4e", 0.2419, 0.6781, 0.7018], ["H", "4e", 0.275, 0.2213, 0.0184], ["H", "4e", 0.3854, 0.1005, 0.1298], ["Si", "2d", 0.5, 0, 0.5], ["O", "4e", 0.0564, 0.5452, 0.2719], ["O", "4e", 0.1691, 0.6772, 0.5909], ["O", "4e", 0.2792, 0.1179, 0.0353], ["F", "4e", 0.2656, 0.0909, 0.4783], ["F", "4e", 0.3737, 0.6452, 0.9065], ["F", "4e", 0.452, 0.5633, 0.1811]], "relaxed_in": "r²SCAN+rVV10", "starting_structure": "a measured one from the Crystallography Open Database"}, "values": {"band_gap_eV": 7.95, "gap_type": "direct", "valence_top_at": "Γ", "conduction_bottom_at": "Γ", "least_direct_gap_eV": 7.95, "band_gap_with_spin_orbit_eV": 7.95}, "ground_state": {"method": "r²SCAN+rVV10", "program": "dft", "energy_above_hull_meV_per_atom": 3, "band_gap_eV": 6.51, "magnetic_order": "none"}, "notes_on_the_results": {"notes": ["Spin–orbit coupling doesn't change the gap in r²SCAN on this structure, and so is taken not to change HSE06's.", "The remaining notes are on the crystal's structure and ground state.", "Its volume ends 9% smaller and its cell's a ends 7% shorter than in the measured structure from which it began. The calculation leaves out thermal and zero-point expansion."]}, "run_times": {"this_property": ["HSE06 single point with band energies (52 atoms, 12 k-points, bands at 7 k-points): 38 s on 16 vCPUs (AMD EPYC).", "r²SCAN single point, 2 runs (52 atoms): 11 s (80 k-points) and 13 s (24 k-points) on 16 vCPUs.", "r²SCAN single point with band energies, 2 runs (52 atoms, 24 k-points): 12 s (bands at 15 k-points) and 17 s (bands at 70 k-points) on 16 vCPUs (Intel Xeon).", "r²SCAN+SOC single point with band energies (52 atoms, 24 k-points, with a search for the band edges over many further k-points): 27 s on 16 vCPUs (Intel Xeon).", "Together these used 31 vCPU-minutes.", "Of these, the runs added for a study of the band edges with spin–orbit coupling (methods run: r²SCAN, r²SCAN+SOC) used 21 vCPU-minutes.", "A calculation may also rest on runs that weren't added for it."]}}